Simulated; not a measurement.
{"material": "ZnO with Na on 4.17% of the cation sites and compensating vacancies on 2.08% of the O sites, stress-free", "wanted": "its permittivity, stiffness and piezoelectric constants", "series": ["ZnO with 2n Na on cation sites and n anion vacancies, in a cell of 48 formula units, stress-free: the number n changes"], "method": "Plane-wave PAW DFT in our DFT code, at 0 K, in a neutral periodic cell of 48 formula units, Zn46Na2O47, with a smooth cutoff centred at 570 eV (510 in HSE06). Structures were searched with the learned potential PET-MAD, and relaxed on the forces of r²SCAN+rVV10. The cations are in one fixed quasi-random arrangement. Vacancies and guest anions are on the lowest sites that a search of the stress-free phase found. The cell's a and c are relaxed, and it keeps its hexagonal shape. Values in r²SCAN, PBEsol, LDA and HSE06 are each relaxed again in that functional, on its own lattice. Gaps are between the last filled and the first empty level on four k-points that include Γ, after a search for lower electronic states. Optical permittivities and Born charges are by perturbation theory, on k-points that our DFT code refines. The ions' harmonic response, the stiffness and the Berry phases are by finite differences on a shifted 2×2×2 k-mesh, and in HSE06 on those four points.", "definitions": "Permittivities are relative and at fixed strain, stiffnesses are at fixed field, and piezoelectric constants are the proper ones. All are those of one domain, with no part from moving walls, hopping defects or a change of phase. Axis 3 is c, from a cation to the anion that it bonds along c, and the tensors are averaged about it. d33f = e33/C33 and e31f = e31 − e33·C13/C33 are a clamped film's, kt² = e33²/(e33² + ε₀·ε33·C33), and the sound speed is the longitudinal one at open circuit. The effective polar frequency is that at which one vibration with all the Born charges' strength would give the ions' part of the permittivity. The shifts are means along axis 3, for a field or a strain along it, and linearity is tested only there. Coordinations are Hoppe's effective ones.", "known_errors": ["Mean errors of r²SCAN+rVV10 against measurements at room temperature, with marks that were set beforehand: undoped wurtzites' stiffness, 5% on 15 values (mark 10%); undoped wurtzites' piezoelectric constants, 17% on 6 values (mark 20%); undoped wurtzites' static permittivity, 8% on 5 values (mark 15%); d33 in wurtzite alloys other than AlScN, 57% on 4 values (mark 30%), which misses; their gain in d33, 37% on 6 changes with doping (mark 50%); wurtzites' optical permittivity, 12% on 11 values (mark 10%) and 37% on 5 changes with doping (mark 50%), which misses.", "For ZnO and its alloys alone, the sizes were off by these amounts: static permittivity +12 to +18% (2 values); constants e +9 to +43% (3 values); constants d +71 to +122% (2 values); stiffness −19 to +14% (5 values); optical permittivity +13 to +20% (7 values).", "Most alloys' measured values are films' or resonators', and laboratories differ by up to about half, so that error may not all be the method's. Strained films, GaN's piezoelectric constants and hosts other than AlN, GaN and ZnO weren't checked against measurements.", "Against denser k-meshes, in three alloys, the semilocal permittivities, stiffnesses and e33 moved by 0.2% at most, and the shears' e by under 2%.", "In 8 polar cells VASP, along our DFT code's patterns of shifts, differed on average by 12.6% in the ions' part of ε33, 1.2% in e33 and 0.3% in C33.", "In 12 nitride alloys, the standard deviation between two or three quasi-random arrangements was 0 to 8% in e33, 1 to 12% in d33f and 0 to 5% in ε33."], "phases": {"wurtzite": {"static_permittivity_33": {"r²SCAN+rVV10": 9.53, "r²SCAN": 9.63, "PBEsol": 10.77, "LDA": 10.08, "HSE06": 9.01}, "static_permittivity_11": {"r²SCAN+rVV10": 8.59, "r²SCAN": 8.64, "PBEsol": 9.82, "LDA": 9.23, "HSE06": 7.94}, "optical_permittivity_33": {"r²SCAN+rVV10": 4.39, "r²SCAN": 4.33, "PBEsol": 5.21, "LDA": 5.04, "HSE06": 3.7}, "optical_permittivity_11": {"r²SCAN+rVV10": 4.36, "r²SCAN": 4.3, "PBEsol": 5.21, "LDA": 5.03, "HSE06": 3.66}, "e33_C_per_m2": {"r²SCAN+rVV10": 1.31, "r²SCAN": 1.25, "PBEsol": 1.23, "LDA": 1.29, "HSE06": 1.15}, "e31_C_per_m2": {"r²SCAN+rVV10": -0.65, "r²SCAN": -0.61, "PBEsol": -0.62, "LDA": -0.66, "HSE06": -0.54}, "e15_C_per_m2": {"r²SCAN+rVV10": -0.5, "r²SCAN": -0.47, "PBEsol": -0.47, "LDA": -0.5, "HSE06": -0.41}, "d33_pm_per_V": {"r²SCAN+rVV10": 14.5, "r²SCAN": 13.3, "PBEsol": 13.3, "LDA": 13.2, "HSE06": 11.2}, "d31_pm_per_V": {"r²SCAN+rVV10": -7.0, "r²SCAN": -6.4, "PBEsol": -6.5, "LDA": -6.5, "HSE06": -5.3}, "d15_pm_per_V": {"r²SCAN+rVV10": -15.2, "r²SCAN": -13.6, "PBEsol": -14.3, "LDA": -14.8, "HSE06": -10.5}, "d33f_pm_per_V": {"r²SCAN+rVV10": 6.77, "r²SCAN": 6.47, "PBEsol": 6.47, "LDA": 6.22, "HSE06": 5.95}, "e31f_C_per_m2": {"r²SCAN+rVV10": -1.37, "r²SCAN": -1.28, "PBEsol": -1.26, "LDA": -1.36, "HSE06": -1.11}, "thickness_coupling_kt2_percent": {"r²SCAN+rVV10": 9.5, "r²SCAN": 8.7, "PBEsol": 7.7, "LDA": 8.3, "HSE06": 7.9}, "C33_GPa": {"r²SCAN+rVV10": 194, "r²SCAN": 193, "PBEsol": 189, "LDA": 208, "HSE06": 193}, "C11_GPa": {"r²SCAN+rVV10": 192, "r²SCAN": 191, "PBEsol": 185, "LDA": 201, "HSE06": 195}, "C12_GPa": {"r²SCAN+rVV10": 122, "r²SCAN": 118, "PBEsol": 113, "LDA": 127, "HSE06": 111}, "C13_GPa": {"r²SCAN+rVV10": 107, "r²SCAN": 103, "PBEsol": 99, "LDA": 112, "HSE06": 96}, "C44_GPa": {"r²SCAN+rVV10": 33, "r²SCAN": 34, "PBEsol": 33, "LDA": 34, "HSE06": 39}, "sound_speed_along_c_km_per_s": {"r²SCAN+rVV10": 6.21, "r²SCAN": 6.21, "PBEsol": 6.1, "LDA": 6.29, "HSE06": 6.22}, "gap_eV": {"r²SCAN+rVV10": 1.14, "r²SCAN": 1.19, "PBEsol": 0.7, "LDA": 0.77, "HSE06": 2.45}, "lattice_constants_A": {"r²SCAN+rVV10": [3.244, 5.21], "r²SCAN": [3.254, 5.227], "PBEsol": [3.248, 5.229], "LDA": [3.206, 5.168], "HSE06": [3.269, 5.239]}, "what_explains_them_in_r²SCAN+rVV10": {"c_over_a": 1.606, "mean_u": 0.3828, "least_and_most_buckling_of_a_column_A": [0.24, 0.7], "volume_per_cation_site_A3": 23.74, "density_g_per_cm3": 5.546, "by_element": {"Zn": {"coordination": 3.9, "bond_A": 1.962, "bader_charge_e": 1.28, "born_charge_11_33_e": [2.07, 2.1], "shift_against_O_pm_per_MV_per_cm": 0.34, "shift_against_O_pm_per_percent_of_strain": 1.34}, "Na": {"coordination": 3.5, "bond_A": 2.188, "bader_charge_e": 0.86, "born_charge_11_33_e": [1.04, 1.1], "shift_against_O_pm_per_MV_per_cm": 0.15, "shift_against_O_pm_per_percent_of_strain": 2.6}, "O": {"coordination": 3.9, "bond_A": 1.966, "bader_charge_e": -1.29, "born_charge_11_33_e": [-2.07, -2.1]}}, "vacancies'_and_guest_anions'_sites": [{"what": "anion vacancy", "bonded_sites": ["Na", "Zn", "Zn", "Zn"], "nearest_dopant_A": 2.0}], "effective_polar_frequency_11_33_per_cm": [402, 371], "ions'_part_of_the_permittivity_33": {"linear": 5.14, "between fields of ±1 MV/cm": 5.14}, "with_the_ions_clamped": {"e33_C_per_m2": -0.6, "C33_GPa": 291}, "ions'_part_of_e33_C_per_m2": {"linear": 1.92, "between strains of ±0.5%": 1.92}}}}, "changes": {"from": "ZnO, stress-free", "the wurtzite phase's static permittivity along c": {"r²SCAN+rVV10": 0.01, "r²SCAN": -0.02, "PBEsol": -0.09, "LDA": -0.03, "HSE06": -0.03, "methods_agree_on_the_sign": "too close to tell"}, "the wurtzite phase's e33, in C/m²": {"r²SCAN+rVV10": -0.02, "r²SCAN": -0.01, "PBEsol": -0.02, "LDA": -0.03, "HSE06": -0.01, "methods_agree_on_the_sign": "too close to tell"}, "the wurtzite phase's d33 with its plane clamped, in pm/V": {"r²SCAN+rVV10": 0.82, "r²SCAN": 0.76, "PBEsol": 0.72, "LDA": 0.71, "HSE06": 0.65, "methods_agree_on_the_sign": "yes"}, "the wurtzite phase's thickness coupling kt², in %": {"r²SCAN+rVV10": 0.9, "r²SCAN": 0.9, "PBEsol": 0.8, "LDA": 0.8, "HSE06": 0.8, "methods_agree_on_the_sign": "yes"}, "the wurtzite phase's C33, in GPa": {"r²SCAN+rVV10": -29, "r²SCAN": -28, "PBEsol": -28, "LDA": -31, "HSE06": -26, "methods_agree_on_the_sign": "yes"}}, "r²SCAN+rVV10_structure_of_the_wurtzite_phase": {"cell_A": [[9.732, 0.0, 0.0], [0.0, 11.237, 0.0], [0.0, 0.0, 10.42]], "fractional_positions": {"Zn": "0.0000 0.0005 0.9998; 0.1660 0.2500 0.9977; 0.0015 0.1670 0.2519; 0.1630 0.4127 0.2513; 0.0033 0.9997 0.4997; 0.1689 0.2510 0.5001; 0.0021 0.1657 0.7484; 0.1661 0.4157 0.7514; 0.0005 0.4996 0.0014; 0.1663 0.7485 0.0002; 0.9917 0.6689 0.2498; 0.1645 0.9165 0.2505; 0.9989 0.4986 0.5002; 0.1614 0.7508 0.5036; 0.0003 0.6646 0.7510; 0.1664 0.9162 0.7534; 0.3322 0.0010 0.9952; 0.5024 0.2499 0.0002; 0.3303 0.1714 0.2493; 0.5043 0.4123 0.2520; 0.5008 0.2491 0.4998; 0.3338 0.1680 0.7519; 0.5020 0.4140 0.7511; 0.3351 0.4969 0.0012; 0.5033 0.7478 0.9465; 0.2930 0.6454 0.2708; 0.4997 0.9556 0.2623; 0.3365 0.4936 0.5036; 0.5029 0.7476 0.5100; 0.3282 0.6625 0.7470; 0.5020 0.9231 0.7506; 0.6716 0.0017 0.0000; 0.8358 0.2495 0.0000; 0.6720 0.1724 0.2505; 0.8325 0.4188 0.2492; 0.6707 0.9978 0.5002; 0.8346 0.2479 0.4998; 0.6683 0.1671 0.7495; 0.8366 0.4135 0.7506; 0.6693 0.4965 0.0009; 0.8370 0.7518 0.9993; 0.8387 0.9191 0.2521; 0.6706 0.4972 0.5011; 0.8347 0.7506 0.4989; 0.6754 0.6618 0.7411; 0.8361 0.9172 0.7485", "Na": "0.3338 0.9989 0.5042; 0.6551 0.6740 0.2522", "O": "0.0023 0.0036 0.1881; 0.1647 0.2511 0.1867; 0.0021 0.1671 0.4412; 0.1671 0.4196 0.4399; 0.0023 0.9997 0.6901; 0.1676 0.2508 0.6905; 0.0010 0.1663 0.9381; 0.1677 0.4175 0.9411; 0.0017 0.5017 0.1911; 0.1688 0.7484 0.1894; 0.9997 0.6634 0.4392; 0.1533 0.9072 0.4338; 0.0011 0.4990 0.6901; 0.1662 0.7492 0.6925; 0.0019 0.6649 0.9399; 0.1657 0.9143 0.9446; 0.3313 0.0009 0.1877; 0.5015 0.2466 0.1890; 0.3343 0.1814 0.4333; 0.5032 0.4169 0.4412; 0.3331 0.0003 0.7139; 0.5014 0.2487 0.6902; 0.3345 0.1688 0.9433; 0.5004 0.4162 0.9401; 0.3351 0.4976 0.1922; 0.3343 0.6648 0.4477; 0.5181 0.9034 0.4317; 0.3345 0.4972 0.6922; 0.5002 0.7499 0.7051; 0.3334 0.6641 0.9415; 0.5036 0.9166 0.9472; 0.6710 0.0034 0.1895; 0.8376 0.2508 0.1894; 0.6677 0.1647 0.4400; 0.8352 0.4134 0.4394; 0.6687 0.0001 0.6899; 0.8351 0.2481 0.6894; 0.6687 0.1671 0.9394; 0.8367 0.4153 0.9395; 0.6655 0.4899 0.1859; 0.8421 0.7599 0.1842; 0.6677 0.6642 0.4632; 0.8363 0.9169 0.4409; 0.6691 0.4947 0.6930; 0.8380 0.7511 0.6912; 0.6721 0.6639 0.9381; 0.8344 0.9179 0.9375"}}, "run_times": ["one phase's search with PET-MAD, and its r²SCAN+rVV10 relaxations in our DFT code, 2 runs (95 atoms): 335 to 858 s each on 8 vCPUs (Intel Xeon).", "r²SCAN+rVV10 relaxations and responses to fields and strains, for 1 phase, in our DFT code (95 atoms): 5,657 s on 16 vCPUs (Intel Xeon).", "the phases relaxed again in r²SCAN, in our DFT code, with steps from PET-MAD (95 atoms): 48 s on 8 vCPUs (AMD EPYC).", "r²SCAN relaxations and responses to fields and strains, for 1 phase, in our DFT code (95 atoms): 12,105 s on 16 vCPUs (Intel Xeon).", "the phases relaxed again in PBEsol, in our DFT code, with steps from PET-MAD (95 atoms): 47 s on 8 vCPUs (Intel Xeon).", "PBEsol relaxations and responses to fields and strains, for 1 phase, in our DFT code (95 atoms): 6,117 s on 16 vCPUs (Intel Xeon).", "the phases relaxed again in LDA, in our DFT code, with steps from PET-MAD (95 atoms): 43 s on 8 vCPUs (Intel Xeon).", "LDA relaxations and responses to fields and strains, for 1 phase, in our DFT code (95 atoms): 2,646 s on 16 vCPUs (Intel Xeon).", "HSE06 relaxations and responses to fields and strains, for 1 phase, in our DFT code (95 atoms): 17,015 s on 16 vCPUs (Intel Xeon Platinum 8488C)."]}